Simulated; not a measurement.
{"formula": "YCoGe2", "space_group": "Cmcm", "property": "phonon-limited electrical resistivity", "method": {"name": "Harmonic phonons and their coupling to the electrons by linear response in r²SCAN, without spin–orbit coupling, and then the Boltzmann equation, whose result our own script scales to the converged plasma energy", "program": "dft", "known_error": "In our tests it gave 0.35 to 1.6 times the measured resistivities of 37 compounds, and typically 0.85 times."}, "notes": ["The mesh of phonons stands for a supercell 12 Å wide. The electrons' smearing of 0.4 eV, with which the phonons were calculated, can hide a weak charge-density wave. For the sums over the Fermi surface, the phonons and their coupling were interpolated onto a much denser mesh.", "The resistivity that is given without an axis is the inverse of the conductivity's mean over directions, the mean free path is a mean too, and the plasma energy a root mean square.", "In our tests on 20 superconductors, λ in r²SCAN was typically 1.5 times the value inferred from experiment.", "The remaining notes are on the crystal's structure and ground state.", "r²SCAN puts the magnetic metals Cr, Fe and Co too low in energy beside many of their compounds, so one that has been made can seem unstable, most of all where that element is among its competing phases."], "caution": "Some of these results are doubtful; see the notes after them.", "structure": {"cell": {"a": 4.137, "b": 16.461, "c": 4.114}, "sites": [["Y", "4c", 0, 0.1101, 0.25], ["Co", "4c", 0, 0.3188, 0.25], ["Ge", "4c", 0, 0.4547, 0.25], ["Ge", "4c", 0, 0.7496, 0.25]], "relaxed_in": "r²SCAN", "starting_structure": "a calculated one from the Materials Project"}, "values": {"resistivity_300K_microohm_cm": 21, "resistivity_by_axis_300K_microohm_cm": {"a": 18, "b": 61, "c": 14}, "resistivity_rise_300K_percent_per_K": 0.36, "resistivity_77K_microohm_cm": 3.5, "resistivity_of_8nm_wire_along_best_of_three_axes_300K_microohm_cm": 22, "current_weighted_mean_free_path_300K_nm": 6.6, "drude_lifetime_300K_fs": 11, "electronic_thermal_conductivity_by_wiedemann_franz_300K_W_per_m_K": 35, "plasma_energy_eV": 4.6, "plasma_energy_by_axis_eV": {"a": 5.0, "b": 2.8, "c": 5.7}, "root_mean_square_fermi_speed_1e6_m_per_s": 0.59, "states_of_both_spins_at_fermi_level_per_eV_per_atom": 0.42, "electron_phonon_coupling_lambda": 0.41, "transport_electron_phonon_coupling": 0.4, "phonon_energy_below_which_half_of_the_transport_coupling_lies_meV": 15, "phonon_energy_below_which_half_of_the_resistivity_at_77K_lies_meV": 13}, "ground_state": {"method": "r²SCAN", "program": "dft", "energy_above_hull_meV_per_atom": 7, "magnetic_order": "none"}, "notes_on_the_results": {"notes": ["In μΩ cm, the resistivity is 1207 times the transport coupling, λ_tr, over the square of the plasma energy in eV, times 0.96 for how fully 300 K excites the phonons, and times 0.99 for the rest: the current favours the states that scatter least, and the bands change within kT of the Fermi level. The rise with temperature and the value at 77 K are by Ziman's formula, which at 77 K lay 10 to 80% above the full Boltzmann equation in our tests.", "The wire is a square one along c, the best of three directions at right angles, whose walls scatter every electron diffusely. Wires in other directions may differ: in our two tests on cubic metals, they gave up to 7% more in NiAl, and about twice as much in ReO₃.", "The mean free path isn't scaled to the converged plasma energy, and its convergence with the mesh for the Fermi surface wasn't checked. With an eighth of the points on the mesh for the Fermi surface, the resistivity comes out 3% higher, and changes by up to 4% along single directions, and the wire's differs by 2%. The full mesh's density of states is within 3% of the converged one. The phonons' own mesh wasn't refined. The phonons were calculated directly at none of the wavevectors that would double the primitive cell, so an instability there could be missed."]}, "run_times": {"this_property": ["r²SCAN single point, 2 runs (8 atoms): 13 s (64 k-points) and 20 s (576 k-points) on 4 vCPUs (AMD EPYC).", "r²SCAN relaxation (8 atoms, 270 k-points, 3 steps): 9 s on 16 vCPUs (AMD EPYC).", "r²SCAN DFPT electron–phonon coupling with its ground state, Boltzmann resistivity and Eliashberg equations (8 atoms, 405 k-points, 15-point q-mesh, 7,680-point fine k- and q-mesh): 74 min on 60 vCPUs (AMD EPYC).", "Together these used 74 vCPU-hours."]}}